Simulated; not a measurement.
{"formula": "ScIn3S6", "space_group": "P2_1/m", "property": "Bader charges", "method": {"name": "r²SCAN, with Bader's analysis of the density", "program": "our DFT code", "known_error": "In our tests on over 100 crystals, our DFT code's and VASP's mean charges of an element differed by 0.01 e in the median, and by about 0.3 e at most, in perchlorates, where our DFT code's match a calculation with all the electrons."}, "notes": ["Sites are numbered by element in the order of the structure's list, and are given only where an element's atoms differ by 0.05 e or more.", "A Bader charge is not an oxidation state: in a salt it's usually smaller, and in an alloy it also counts how the atoms share the space.", "Our own script averages the atoms' charges, and gives any maximum of the density on a bond between two like atoms of a non-metal or metalloid to those atoms.", "The remaining notes are on the crystal's structure and ground state.", "The gap in r²SCAN is typically 20 to 30% too narrow, by our tests."], "values": {"mean_charges_e": {"Sc": 1.87, "In": 1.45, "S": -1.03}, "charges_of_unlike_sites_e": {"S1": -0.9, "S2": -0.98, "S3": -0.98, "S4": -1.09, "S5": -1.11, "S6": -1.15}, "mean_basin_volumes_Å3": {"Sc": 10.8, "In": 15.3, "S": 25.5}}, "structure": {"cell": {"a": 10.662, "b": 3.8, "c": 11.128, "beta": 111.35}, "sites": [["Sc", "2e", 0.1909, 0.25, 0.0446], ["In", "2e", 0.3345, 0.25, 0.4309], ["In", "2e", 0.5907, 0.25, 0.166], ["In", "2e", 0.9843, 0.25, 0.7031], ["S", "2e", 0.1067, 0.25, 0.4537], ["S", "2e", 0.2392, 0.25, 0.8047], ["S", "2e", 0.5646, 0.25, 0.3973], ["S", "2e", 0.5963, 0.25, 0.929], ["S", "2e", 0.7678, 0.25, 0.7552], ["S", "2e", 0.9608, 0.25, 0.093]], "relaxed_in": "r²SCAN", "starting_structure": "a calculated one from the Alexandria database"}, "ground_state": {"method": "r²SCAN", "program": "our DFT code", "energy_above_hull_meV_per_atom": 85, "magnetic_order": "none"}, "run_times": {"this_property": ["Our DFT code, r²SCAN single point with Bader charges (20 atoms, 90 k-points): 13 s on 16 vCPUs (AMD EPYC)."]}}